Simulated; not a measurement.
{"formula": "Cs3HgMn2Br9", "space_group": "R3m", "property": "Bader charges", "method": {"name": "r²SCAN+U+rVV10 (U = 1.7 eV on Mn), with Bader's analysis of the density", "program": "our DFT code", "known_error": "In our tests on over 100 crystals, our DFT code's and VASP's mean charges of an element differed by 0.01 e in the median, and by about 0.3 e at most, in perchlorates, where our DFT code's match a calculation with all the electrons."}, "notes": ["Sites are numbered by element in the order of the structure's list, and are given only where an element's atoms differ by 0.05 e or more.", "A Bader charge is not an oxidation state: in a salt it's usually smaller, and in an alloy it also counts how the atoms share the space.", "Our own script averages the atoms' charges, and gives any maximum of the density on a bond between two like atoms of a non-metal or metalloid to those atoms.", "The values leave out spin–orbit coupling.", "The remaining notes are on the crystal's structure and ground state.", "In our tests on five chlorides and bromides, the gap in r²SCAN with a U was up to 1.5 eV too narrow.", "r²SCAN+U+rVV10 can choose the wrong magnetic order, or give one to a crystal that really has none."], "values": {"mean_charges_e": {"Cs": 0.87, "Hg": 0.76, "Mn": 1.35, "Br": -0.67}, "charges_of_unlike_sites_e": {"Br1": -0.73, "Br2": -0.63, "Br3": -0.65}, "mean_basin_volumes_Å3": {"Cs": 38.9, "Hg": 20.2, "Mn": 11.9, "Br": 36.8}}, "structure": {"cell": {"a": 7.649, "c": 29.12}, "sites": [["Cs", "3a", 0, 0, 0], ["Cs", "3a", 0, 0, 0.2222], ["Cs", "3a", 0, 0, 0.4461], ["Hg", "3a", 0, 0, 0.6089], ["Mn", "3a", 0, 0, 0.7219], ["Mn", "3a", 0, 0, 0.8337], ["Br", "9b", 0.1621, 0.8379, 0.7785], ["Br", "9b", 0.1667, 0.8333, 0.3354], ["Br", "9b", 0.1707, 0.8293, 0.5539]], "relaxed_in": "r²SCAN+U+rVV10 (U = 1.7 eV on Mn)", "starting_structure": "a calculated one, made by putting other elements into a structure from the Materials Project or the Crystallography Open Database and relaxing it with the learned potential PET-OMat"}, "ground_state": {"method": "r²SCAN+U+rVV10", "program": "our DFT code", "energy_above_hull_meV_per_atom": 11, "magnetic_order": "antiferromagnetic"}, "run_times": {"this_property": ["Our DFT code, r²SCAN+U+rVV10 single point with Bader charges (30 atoms, 64 k-points, spin-polarised): 2.7 min on 16 vCPUs (Intel Xeon)."]}}